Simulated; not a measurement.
{"material": "amorphous La₅₃Al₃₁Ti₁₆ oxide", "family": "optical oxide films and glasses", "design": {"base": "La", "second": "Al", "second_percent": 31, "third": "Ti", "third_percent": 16, "fourth": null, "fourth_percent": 0}, "nominal_atomic_percent": {"Al": 12.02, "La": 20.54, "O": 61.24, "Ti": 6.2}, "method": "The learned potential PET-MAD-S 1.6 cooled 6 melts of about 98 atoms (starting temperature 3500 to 4100 K) at 77 to 90 K/ps, with its pressure corrected to DFT's, to 45% of their starting temperature, and then to 300 K in a few ps. r²SCAN+rVV10 then relaxed each glass's atoms and volume at 0 K. Springs kept the hot anions from pairing. So fast a quench leaves more disorder than a real glass has, and the composition may really crystallise or unmix. VASP then calculated the cells in r²SCAN+rVV10 at one k-point, without spin. A learned potential proposes how the ions follow a strain or a field, and directions in which it slides are pinned. That can leave one cell's modulus a fifth too high. The moduli are Voigt's averages, an upper bound. Neighbours are counted within 1.32 times the cation's usual distance to its three nearest anions, and their means are over the cations. The mean bond length averages each kind of bond's median. The formation energy is from the elements' crystals and molecules, with no correction. The electrons' responses are plain r²SCAN's. The spectrum is of independent electrons on a finer mesh, with the empty bands raised by HSE06's shift. Tauc's line is fitted where α is 30,000 to 200,000 per cm, and no gap is given where it ends well below the cells' lowest transitions. The index is at 633 nm, from ε∞ in a finite field, with that spectrum's dispersion.", "check_against_measurements": {"summary": "Against measurements on dense films and bulk glasses of oxides and oxynitrides, this method's mean error, and its root-mean-square error in a change, were: density 1% low and 5% (45 cases); Young's modulus 18% low and 21% (29 cases); index 1% high and 3% (34 cases); dielectric constant κ 3% low and 37% (76 cases); Tauc gap 13% low and 23% (31 cases, and 1 with no value). Over amorphous materials of all sorts, they were 1% high and 2% for 50 bond lengths, and 1% high and 13% for 53 coordination numbers. No formation energy or thermal conductivity was compared.", "properties": {"density": {"bar": "met", "least_change_taken_as_resolved": "12%"}, "Young's modulus": {"bar": "missed, with an error in a change of 21% (23% among films), against a bar of 11% and 64% for predicting no change", "least_change_taken_as_resolved": "26%"}, "refractive index": {"bar": "missed, with an error in a change of 4.1% among films, against a bar of 3.5% and 19% for predicting no change", "least_change_taken_as_resolved": "7%"}, "dielectric constant κ": {"bar": "missed, with an error in a change of 37% (45% among films), against a bar of 15% and 90% for predicting no change", "least_change_taken_as_resolved": "57%"}, "Tauc gap": {"bar": "missed, with an error in a change of 23%, against a bar of 9% and 39% for predicting no change", "least_change_taken_as_resolved": "26%"}, "mean bond length": {"bar": "missed, with an error in a change of 2.7% among films, against a bar of 2% and 22% for predicting no change", "least_change_taken_as_resolved": "4%"}, "mean coordination number": {"bar": "missed, with an error in a change of 13% (15% among films), against a bar of 10% and 69% for predicting no change", "least_change_taken_as_resolved": "17%"}}}, "known_limit": "In the comparison with measurements, five of nine films with much La or Zr had a calculated κ of 1.6 to 1.8 times the measured one, though two of LaLuO₃ had a third too little. So a rise in κ that comes from adding either may not be real.", "density_g_per_cm3": {"mean": 5.11, "standard_error": 0.051, "cells": 6}, "youngs_modulus_gpa": {"mean": 84.311, "standard_error": 4.55, "cells": 5}, "refractive_index": {"mean": 1.976, "standard_error": 0.016, "cells": 4}, "static_dielectric_constant": {"mean": 20.335, "standard_error": 0.624, "cells": 4}, "tauc_gap_ev": {"mean": 4.842, "standard_error": 0.039, "cells": 4}, "mean_coordination": {"mean": 5.825, "standard_error": 0.059, "cells": 6}, "mean_bond_length_angstrom": {"mean": 2.257, "standard_error": 0.007, "cells": 6}, "formation_energy_ev_per_atom": {"mean": -3.541, "standard_error": 0.007, "cells": 6}, "neighbours": {"Al": {"O": {"number": 4.169, "median_distance_angstrom": 1.768}}, "La": {"O": {"number": 7.091, "median_distance_angstrom": 2.503}}, "O": {"Al": {"number": 0.822, "median_distance_angstrom": 1.768}, "La": {"number": 2.383, "median_distance_angstrom": 2.503}, "Ti": {"number": 0.483, "median_distance_angstrom": 1.872}}, "Ti": {"O": {"number": 4.833, "median_distance_angstrom": 1.872}}}, "spectrum": {"note": "Near and below the gap it includes the defect states that so fast a quench leaves.", "photon_energy_ev": [3.8, 4.3, 4.8, 5.3, 5.8, 6.3, 6.8, 7.3, 7.8], "epsilon_2": [0.0, 0.007, 0.025, 0.217, 0.847, 1.614, 2.563, 3.711, 4.081]}, "notes_on_the_results": {"remarks": ["Cell 2 gave no elastic constants. They came out unstable, which this method's noise can cause.", "HSE06's highest filled and lowest empty levels at Γ, which may be a defect's, lie 4.14, 4.93, 4.97, 4.94 eV apart in the cells. It puts the six levels on each side of the gap 1.22 eV further apart, on average, than r²SCAN does.", "Tauc's line is fitted to the cells' mean r²SCAN spectrum of independent electrons, raised by that much, where α is 30,000 to 200,000 cm⁻¹. α first reaches 10,000 cm⁻¹ at 5.10 eV and 100,000 cm⁻¹ at 5.80 eV.", "The cells' own indices are 2.007, 1.976, 1.930, 1.989, and those cells' mean density is 5.120 g/cm³."]}, "run_times": ["melt and quench on the learned potential PET-MAD-S 1.6 (with VASP's single points, to correct its pressure), 6 runs (98 atoms): 5,707 to 8,133 s each on 4 vCPUs (AMD EPYC).", "r²SCAN+rVV10 relaxation in VASP, 6 runs (98 atoms): 473 to 2,705 s each on 16 vCPUs (AMD EPYC, Intel Xeon).", "r²SCAN response to a field in VASP, 4 runs (98 atoms): 1,675 to 3,136 s each on 16 vCPUs (AMD EPYC, Intel Xeon).", "r²SCAN+rVV10 force constants in VASP, 4 runs (98 atoms): 672 to 1,469 s each on 16 vCPUs (AMD EPYC, Intel Xeon).", "r²SCAN+rVV10 elastic constants in VASP, 5 runs (98 atoms): 1,123 to 2,792 s each on 16 vCPUs (AMD EPYC).", "HSE06 levels in VASP, 4 runs (98 atoms): 302 to 430 s each on 16 vCPUs (AMD EPYC, Intel Xeon).", "r²SCAN optical spectrum in VASP, 4 runs (98 atoms): 718 to 1,896 s each on 16 vCPUs (AMD EPYC).", "r²SCAN+rVV10 elastic constants in VASP, with no result: 2,628 s on 16 vCPUs (AMD EPYC)."]}